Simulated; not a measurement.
{"formula": "Na3La2NpTe6", "space_group": "C2/m", "property": "band gap", "method": {"name": "HSE06, without phonons or spin–orbit coupling", "program": "dft", "known_error": "We have no test on such magnets, and in our tests on four magnetic dioxides of actinides HSE06 missed the measured gap by 0.3 eV on average."}, "notes": ["Whether the gap is direct is judged in the zone of the magnetic cell, which is twice as large as the crystal's primitive cell and folds its bands.", "Spin–orbit coupling, which is left out, splits a partly filled f shell, and may change this gap markedly.", "The remaining notes are on the crystal's structure and ground state.", "A partly filled 5f shell has several states in r²SCAN, and a calculation can end in one that is up to 0.1 eV per atom above the lowest, with another gap and another ranking of the magnetic orders.", "The ground state's moments on neptunium are the spins alone, without the orbital moments that spin–orbit coupling brings. The real moments on neptunium, and their order, may be quite different, or they may vanish.", "r²SCAN+rVV10 can choose the wrong magnetic order, or give one to a crystal that really has none."], "caution": "The crystal's structure or ground state is in some doubt; see the notes after the results.", "structure": {"cell": {"a": 7.937, "b": 13.767, "c": 7.856, "beta": 109.73}, "sites": [["Na", "2a", 0, 0, 0], ["Na", "4g", 0, 0.3321, 0], ["La", "4h", 0, 0.1666, 0.5], ["Np", "2d", 0, 0.5, 0.5], ["Te", "4i", 0.2533, 0, 0.7442], ["Te", "8j", 0.2454, 0.3355, 0.7446]], "relaxed_in": "r²SCAN+rVV10", "starting_structure": "a calculated one from the Alexandria database"}, "values": {"band_gap_eV": 1.81, "gap_type": "direct", "least_direct_gap_eV": 1.81, "band_gap_with_spin_orbit_eV": null}, "ground_state": {"method": "r²SCAN+rVV10", "program": "dft", "energy_above_hull_meV_per_atom": 0, "band_gap_eV": 1.25, "band_gap_with_spin_orbit_eV": 1.01, "magnetic_order": "antiferromagnetic", "kind_of_order_is_decided_in_this_method": false}, "notes_on_the_results": {"notes": ["HSE06 with spin–orbit coupling isn't set up here for magnets. The change that the coupling makes in r²SCAN+rVV10 would leave a gap of 1.57 eV, but what it does to this partly filled shell there needn't hold in HSE06.", "The remaining notes are on the crystal's structure and ground state.", "The magnetic order is undecided, since the lowest states are too close to rank with confidence.", "The gap depends on the order: in r²SCAN+rVV10 and on the same k-points, another state, with a net moment of 4.0 μB per formula unit, has a gap that is 0.17 eV narrower.", "The ground state's band edges weren't searched for again with spin–orbit coupling, so its gap with that may be too wide.", "A run with spin–orbit coupling can settle in several states, so it was started both afresh and from the saved density of a run without the coupling. The start from the density gives the values with the coupling, since it ended 181 meV per Np atom below the fresh start, which had a gap of 0.76 eV. These starts can't rule out a still lower state. Each run that read the density was on the DFT code, and its time includes a repeat of the run that saved it."]}, "run_times": {"this_property": ["HSE06 single point with band energies, 2 runs (24 atoms, 12 k-points, bands at 8 k-points, spin-polarised): 26 to 31 min each on 32 vCPUs (Intel Xeon).", "PBEsol+U single point, 2 runs (24 atoms, 4 k-points, spin-polarised): 28 to 74 s each on 4 vCPUs (Intel Xeon).", "PBEsol+U search for the lowest filling of the orbitals (24 atoms, 4 k-points, spin-polarised, light settings): 10 min on 4 vCPUs (Intel Xeon).", "Together these used 31 vCPU-hours."]}}